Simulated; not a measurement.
{"formula": "LiTl4I5", "space_group": "R-3m", "property": "spin–orbit splittings at the band edges", "method": {"name": "r²SCAN with spin–orbit coupling", "program": "dft", "known_error": "In our tests on 11 semiconductors with no atom heavier than tellurium, r²SCAN's split-off energies were typically 5% under the measured ones (in Carrier and Wei, arXiv:cond-mat/0403409), while its gaps are usually too narrow, and its spin splittings have had only one test against measurement (Sakano et al., arXiv:1205.3005)."}, "notes": ["The bands, and so the gap, were made self-consistent with spin–orbit coupling, with no atom moved.", "The crystal has an inversion, which with time reversal keeps every level twofold, so no band's spins are split.", "Coordinates of k are in the reciprocal axes of the conventional cell.", "The remaining notes are on the crystal's structure and ground state.", "Without spin–orbit coupling, the gap in r²SCAN+rVV10 of a halide of Tl or Pb is typically about 10% too narrow.", "With spin–orbit coupling a gap in r²SCAN+rVV10 is usually too narrow, so it needn't be nearer the real one than the gap without."], "structure": {"cell": {"a": 4.669, "c": 61.528}, "sites": [["Li", "3a", 0, 0, 0], ["Tl", "6c", 0, 0, 0.2018], ["Tl", "6c", 0, 0, 0.3947], ["I", "3b", 0, 0, 0.5], ["I", "6c", 0, 0, 0.0965], ["I", "6c", 0, 0, 0.3077]], "relaxed_in": "r²SCAN+rVV10", "starting_structure": "a calculated one from the Alexandria database"}, "values": {"r²SCAN_gap_without_the_coupling_eV": 1.95, "r²SCAN_gap_with_the_coupling_eV": 1.62, "valence_top_at": "Γ", "conduction_bottom_at": "zone-boundary point k = (0.5, 0, 0.5)", "valence_spin_splitting_meV": 0, "valence_spin_splitting_coefficient_α_eV_Å": 0, "conduction_spin_splitting_meV": 0, "conduction_spin_splitting_coefficient_α_eV_Å": 0}, "ground_state": {"method": "r²SCAN+rVV10", "program": "dft", "energy_above_hull_meV_per_atom": 34, "magnetic_order": "none"}, "notes_on_the_results": {"notes": ["Without the coupling, neither edge is a threefold level that lies clear of the other bands, so no split-off energy is given."]}, "run_times": {"this_property": ["r²SCAN single point, 2 runs (10 atoms): 10 s (25 k-points) and 18 s (121 k-points) on 4 vCPUs (Intel Xeon).", "r²SCAN single point with band energies, 3 runs (10 atoms, 25 k-points): from 21 s (bands at 27 k-points) to 28 s (bands at 40 k-points) on 4 vCPUs (Intel Xeon), summing to 72 s.", "r²SCAN+SOC single point with band energies (10 atoms, 25 k-points, with a search for the band edges over many further k-points): 16 s on 16 vCPUs (Intel Xeon).", "Together these used 11 vCPU-minutes."]}}